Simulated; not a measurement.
{"formula": "Ba2As6O11", "space_group": "P1", "property": "band gap under pressure", "method": {"name": "r²SCAN, from cells of slightly less and more volume with the shape and atoms relaxed, at 0 K", "program": "dft", "known_error": "In our tests of r²SCAN on nine mostly stiff crystals without moments, the gap's dE/d ln V was on average 1.0 eV from the measured one and its dE/dP 7 meV per GPa, though a soft crystal's error per GPa can be many times that."}, "notes": ["The remaining notes are on the crystal's structure and ground state.", "The gap in r²SCAN is typically 20 to 30% too narrow, by our tests."], "caution": "Some of these results are doubtful; see the notes after them.", "values": {"gap_slope_with_pressure_meV_per_GPa": null, "gap_slope_with_log_volume_eV": null, "least_direct_gap_slope_with_log_volume_eV": null, "hydrostatic_bulk_modulus_GPa": null}, "structure": {"cell": {"a": 5.278, "b": 7.129, "c": 9.105, "alpha": 71.04, "beta": 86.42, "gamma": 82.83}, "sites": [["Ba", "1a", 0, 0, 0], ["Ba", "1a", 0.4692, 0.6168, 0.8624], ["As", "1a", 0.0404, 0.897, 0.5439], ["As", "1a", 0.4887, 0.7026, 0.3467], ["As", "1a", 0.499, 0.1804, 0.2658], ["As", "1a", 0.507, 0.166, 0.7059], ["As", "1a", 0.969, 0.4379, 0.1805], ["As", "1a", 0.9818, 0.4286, 0.6164], ["O", "1a", 0.1142, 0.9579, 0.7], ["O", "1a", 0.2365, 0.71, 0.2395], ["O", "1a", 0.2379, 0.2655, 0.1332], ["O", "1a", 0.2361, 0.3325, 0.7545], ["O", "1a", 0.3532, 0.7672, 0.5164], ["O", "1a", 0.5249, 0.9853, 0.881], ["O", "1a", 0.597, 0.9484, 0.2354], ["O", "1a", 0.7231, 0.3052, 0.1222], ["O", "1a", 0.7378, 0.3207, 0.753], ["O", "1a", 0.9052, 0.6612, 0.6535], ["O", "1a", 0.964, 0.62, 0.0066]], "relaxed_in": "r²SCAN", "starting_structure": "a calculated one from the Alexandria database"}, "ground_state": {"method": "r²SCAN", "program": "dft", "energy_above_hull_meV_per_atom": 0, "band_gap_eV": 3.69, "magnetic_order": "none"}, "notes_on_the_results": {"notes": ["Under pressure the structure rearranges, with atoms moving by up to 0.17 Å, so the numbers that follow may be far off, and don't count as results. With 2% less and more volume (steps of 0.02 in ln V), and the shape and atoms relaxed, the pressure changes by +0.55 and −0.50 GPa, which is a bulk modulus of 26.3 GPa. Each 1% of volume changes a by 0.01%, b by 0.41% and c by 0.61%, and the angles too. The r²SCAN gap changes by −87 meV when squeezed and by +45 meV when stretched. Those make no single slope. The squeezed side alone gives a dE/d ln V of 4.37 eV and the stretched side 2.26, and neither counts as a result. The least direct gap changes by −53 meV when squeezed and by +36 meV when stretched. Those make no single slope. The squeezed side alone gives a dE/d ln V of 2.65 eV and the stretched side 1.82, and neither counts as a result."]}, "run_times": {"this_property": ["r²SCAN relaxation in a fixed cell, 11 runs (19 atoms, 140 k-points): from 67 s (5 steps) to 2.5 min (8 steps) on 16 vCPUs (AMD EPYC), summing to 19 min.", "r²SCAN single point with band energies, 3 runs (19 atoms, 36 k-points, bands at 75 k-points): 23 to 32 s each on 16 vCPUs (AMD EPYC), summing to 80 s.", "Together these used 5.5 vCPU-hours."]}}